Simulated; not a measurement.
{"formula": "Mg7Mn5O12", "space_group": "P3m1", "property": "electronic permittivity and Born charges", "method": {"name": "HSE06 perturbation theory, with the ions held, on the structure from r²SCAN+U (U = 1.7 eV on Mn), in its magnetic order and averaged over that order's domains", "program": "dft", "known_error": "In our tests of HSE06 on 15 magnetic insulators, beside four in which it gave no value or didn't finish, the electronic permittivity was typically 6% from the measured one, and no crystal's mean error was much over 10%, except in two compounds of Eu, whose values were 20 and 51% too high."}, "notes": ["The indices and the reflectance, at normal incidence, hold well below the gap and above the vibrations, and the polarisability is by Clausius and Mossotti's relation. A single permittivity is a mean over directions, and the single index and the reflectance follow from the mean electronic permittivity. The principal indices are listed lowest first, and the birefringence is their spread.", "Tensors have x along a and y in the plane of a and b, and a Born tensor is that of the atom at its site's listed position, with a row for each direction of the field. An element's sites are numbered in the structure's order.", "The structure's stability wasn't tested in HSE06.", "The remaining notes are on the crystal's structure and ground state.", "In our tests on oxides of divalent Mn or Ni, the gap in r²SCAN with a U was mostly too narrow, by up to 1.8 eV.", "r²SCAN+U can choose the wrong magnetic order, or give one to a crystal that really has none."], "caution": "The crystal's structure or ground state is in some doubt; see the notes after the results.", "values": {"electronic_permittivity": 3.62, "refractive_index": 1.9, "principal_refractive_indices": [1.887, 1.911, 1.911], "birefringence": 0.024, "reflectance_below_the_gap": 0.097, "electronic_polarisability_Å3_per_formula_unit": 26.7, "electronic_permittivity_tensor": [[3.65, 0, 0], [0, 3.65, 0], [0, 0, 3.56]], "born_charges_e": [{"site": "Mg1", "mean": 2.13, "tensor": [[2.02, 0, 0], [0, 2.02, 0], [0, 0, 2.35]]}, {"site": "Mg2", "mean": 2.14, "tensor": [[2.02, 0, 0], [0, 2.02, 0], [0, 0, 2.38]]}, {"site": "Mg3", "mean": 2.12, "tensor": [[2.03, 0, 0], [0, 2.03, 0], [0, 0, 2.3]]}, {"site": "Mg4", "mean": 2.12, "tensor": [[2.03, 0, 0], [0, 2.03, 0], [0, 0, 2.3]]}, {"site": "Mg5", "mean": 2.14, "tensor": [[2.02, 0, 0], [0, 2.02, 0], [0, 0, 2.38]]}, {"site": "Mg6", "mean": 2.13, "tensor": [[2.02, 0, 0], [0, 2.02, 0], [0, 0, 2.35]]}, {"site": "Mg7", "mean": 2.14, "tensor": [[2.02, 0, 0], [0, 2.02, 0], [0, 0, 2.38]]}, {"site": "Mn1", "mean": 2.22, "tensor": [[2.35, 0, 0], [0, 2.35, 0], [0, 0, 1.97]]}, {"site": "Mn2", "mean": 2.22, "tensor": [[2.35, 0, 0], [0, 2.35, 0], [0, 0, 1.97]]}, {"site": "Mn3", "mean": 2.25, "tensor": [[2.35, 0, 0], [0, 2.35, 0], [0, 0, 2.04]]}, {"site": "Mn4", "mean": 2.22, "tensor": [[2.35, 0, 0], [0, 2.35, 0], [0, 0, 1.97]]}, {"site": "Mn5", "mean": 2.23, "tensor": [[2.35, 0, 0], [0, 2.35, 0], [0, 0, 1.97]]}, {"site": "O1", "mean": -2.14, "tensor": [[-2.02, 0, 0], [0, -2.02, 0], [0, 0, -2.38]]}, {"site": "O2", "mean": -2.19}, {"site": "O3", "mean": -2.2, "tensor": [[-2.34, 0, 0], [0, -2.34, 0], [0, 0, -1.92]]}, {"site": "O4", "mean": -2.2, "tensor": [[-2.34, 0, 0], [0, -2.34, 0], [0, 0, -1.92]]}, {"site": "O5", "mean": -2.14, "tensor": [[-2.02, 0, 0], [0, -2.02, 0], [0, 0, -2.38]]}, {"site": "O6", "mean": -2.18, "tensor": [[-2.19, 0, 0], [0, -2.19, 0], [0, 0, -2.17]]}, {"site": "O7", "mean": -2.19, "tensor": [[-2.2, 0, 0], [0, -2.2, 0], [0, 0, -2.16]]}, {"site": "O8", "mean": -2.19, "tensor": [[-2.19, 0, 0], [0, -2.19, 0], [0, 0, -2.18]]}, {"site": "O9", "mean": -2.14, "tensor": [[-2.02, 0, 0], [0, -2.02, 0], [0, 0, -2.37]]}, {"site": "O10", "mean": -2.14, "tensor": [[-2.02, 0, 0], [0, -2.02, 0], [0, 0, -2.37]]}, {"site": "O11", "mean": -2.19, "tensor": [[-2.2, 0, 0], [0, -2.2, 0], [0, 0, -2.16]]}, {"site": "O12", "mean": -2.19, "tensor": [[-2.2, 0, 0], [0, -2.2, 0], [0, 0, -2.16]]}]}, "structure": {"cell": {"a": 3.035, "c": 30.089}, "sites": [["Mg", "1a", 0, 0, 0], ["Mg", "1a", 0, 0, 0.2404], ["Mg", "1a", 0, 0, 0.4885], ["Mg", "1a", 0, 0, 0.7443], ["Mg", "1b", "1/3", "2/3", 0.0802], ["Mg", "1b", "1/3", "2/3", 0.3206], ["Mg", "1c", "2/3", "1/3", 0.1603], ["Mn", "1b", "1/3", "2/3", 0.5724], ["Mn", "1b", "1/3", "2/3", 0.8282], ["Mn", "1c", "2/3", "1/3", 0.4045], ["Mn", "1c", "2/3", "1/3", 0.6603], ["Mn", "1c", "2/3", "1/3", 0.9161], ["O", "1a", 0, 0, 0.1202], ["O", "1a", 0, 0, 0.3598], ["O", "1a", 0, 0, 0.6164], ["O", "1a", 0, 0, 0.8721], ["O", "1b", "1/3", "2/3", 0.2003], ["O", "1b", "1/3", "2/3", 0.4492], ["O", "1b", "1/3", "2/3", 0.705], ["O", "1b", "1/3", "2/3", 0.9608], ["O", "1c", "2/3", "1/3", 0.0401], ["O", "1c", "2/3", "1/3", 0.2805], ["O", "1c", "2/3", "1/3", 0.5278], ["O", "1c", "2/3", "1/3", 0.7835]], "relaxed_in": "r²SCAN+U (U = 1.7 eV on Mn)", "starting_structure": "a calculated one from the Materials Project"}, "ground_state": {"method": "r²SCAN+U", "program": "dft", "energy_above_hull_meV_per_atom": 16, "magnetic_order": "antiferromagnetic"}, "notes_on_the_results": {"notes": ["The remaining notes are on the crystal's structure and ground state.", "In its magnetic order, a distortion strains the crystal by up to 0.4% and shifts atoms by up to 0.03 Å, which is averaged out in the structure that is given."]}, "run_times": {"this_property": ["HSE06 single point (48 atoms, 18 k-points, spin-polarised): 3.1 min on 16 vCPUs (Intel Xeon).", "HSE06 DFPT permittivity and Born charges with their ground state (48 atoms, 18 k-points, further k-points of its own for the field's response, spin-polarised): 48 min on 32 vCPUs (Intel Xeon).", "Together these used 27 vCPU-hours."]}}